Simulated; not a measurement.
{"material": "amorphous SiO₂/largely crystalline HfO₂ with an oxide layer of 50% V and 50% W", "family": "dipole layers between amorphous silica and largely crystalline hafnia", "design": {"dopant": "V", "codopant": "W", "share": 50}, "added_cations_1e14_per_cm2": {"V": 3.63, "W": 3.63}, "method": "Learned potentials made this structure. NEP89 quenched the two films, and PET-MAD relaxed them, and then, with every mass set to 25 u, melted the middle of the stack at 5000 K, held it at 3200 K for 4.5 ps, cooled it to 1400 K in 9 ps and then to 100 K, and relaxed it. r²SCAN at 500 eV (PAW, Γ point, dipole correction) then relaxed it for up to 12 steps, towards 0.12 eV/Å. Atoms tagged 0 stayed where the potentials put them, and those tagged 2 moved as one body. The undoped stacks' and crystalline oxides' values were calculated beforehand in the DFT code, with the same PAW files. A threshold shift is the vacuum step of a blank, which is the same stack with a layer of HfO₂, less this stack's. Each film's order is measured by the strongest Bragg peak of its outermost 12 cations, which is 1 in a perfect crystal. With only that many atoms, even a glass has a sizeable peak by chance. They are mostly atoms that are held during the melt, so either film can be less ordered nearer the layer. A cell counts only if a chain of bonds to oxygen joins the silica to the hafnia. By our own rule, a bond is within 1.25 times the sum of two covalent radii, or 3.1 Å for Ag, Cd, Hg, Tl, Pb, Bi and Po. This test wasn't applied to the blank's cells, or to those of the check against measurements.", "check_against_measurements": "This method missed its check: for six elements, differences between mean shifts were 0.32 V off, where 0.25 was allowed and predicting no change gives 0.44. That supports a large change's direction, and not its size. The other quantities are unchecked. No measured shift was compared for V. No measured shift was compared for W.", "limits": "There is no silicon channel, gate metal or fixed charge, and the layer was put at the interface by hand. The potentials have no explicit long-range electrostatics. PET-MAD's energies favour large dipoles more than r²SCAN's do, so it probably exaggerates differences between layers. The slab's free faces can set its gap. The melt's height is fixed by an assumed volume for each oxide, which the added thickness mostly repeats.", "zero_of_the_shifts": "The blank only adds HfO₂ to HfO₂, which should shift nothing, yet its vacuum step lies 0.26 ± 0.05 V from that of the stack with no layer, for an unknown cause. So the zero of these shifts is unsure by about that much, and those from the blank were mostly more negative than the measured ones. This layer's mean shift is negative from the blank and positive from the stack with no layer, so the calculation doesn't show which way it moves a threshold.", "threshold_shift_of_all_cells_V": {"mean": -0.227, "standard_error": 0.069, "cells": 107, "mean_from_the_stack_with_no_layer": 0.031}, "r2SCAN": {"vacuum_step_hafnia_less_silica_eV": -0.824, "slab_gap_eV": 1.798, "highest_filled_state_shares": {"O": 0.96, "Si": 0.0, "Hf": 0.04, "V": 0.0, "W": 0.0}, "lowest_empty_state_shares": {"O": 0.27, "Si": 0.01, "Hf": 0.02, "V": 0.67, "W": 0.03}, "threshold_shift_V": -0.836, "largest_force_left_eV_per_angstrom": 0.373, "dopants": {"V": {"effective_coordination_number": 3.77, "oxygen_bond_angstrom": 1.702, "share_of_its_oxygens_on_Si": 0.07, "share_of_its_oxygens_on_Hf": 0.73}, "W": {"effective_coordination_number": 4.53, "oxygen_bond_angstrom": 1.831, "share_of_its_oxygens_on_Si": 0.11, "share_of_its_oxygens_on_Hf": 0.61}}, "strongest_Bragg_peak_of_the_outermost": {"Hf": 1.0, "Si": 0.59}, "fewest_bonds_to_cut_to_part_the_films": 4, "Si_O_Si_bridges": 46, "oxygens_on_one_Si": 4, "O_O_bonds": 0}, "structure_from_the_learned_potentials": {"cell_angstrom": [10.5, 10.5, 30.0], "elements": "O O O O O O Si O O O O Si O Si O O O O O O Si Si O O O Si O O Si Si O O Si O O O Si Si O O O Si O Si O Si O O O O O Si Si Si O O Si Si O Si O Si O Si O O O Si O O O Si O Hf Hf O O Hf O Hf Hf O O Hf O O Hf O O O O O Hf Hf Hf O O O O O O Hf O Hf O O O Hf O Hf O Hf Hf Hf O O Hf O O O O O O Hf O O O O O O O O Hf O O O Hf Hf O O Hf Hf O O V O V O O O W O O O O O O O W O O O W V O V O O O O W O O O", "tags": "011100101001001010101011100101000010110010110100011001110010010011011101122211221122222221111111222122221222111221111121211112221121122121222111111111111111111111111111111111", "positions_angstrom": [[5.513, 0.102, 5.344], [9.841, 0.596, 9.686], [0.082, 6.302, 11.974], [6.329, 7.264, 10.103], [1.048, 9.253, 6.108], [4.401, 6.578, 8.233], [4.34, 3.679, 9.46], [0.268, 1.223, 5.303], [6.209, 0.331, 9.85], [9.171, 1.807, 7.289], [7.974, 6.078, 5.175], [7.11, 10.251, 12.59], [6.774, 4.021, 6.154], [9.333, 6.546, 7.917], [9.035, 7.069, 14.839], [2.059, 8.61, 8.422], [9.996, 8.629, 10.8], [5.366, 3.629, 8.235], [9.369, 6.487, 9.537], [2.837, 3.448, 8.795], [5.11, 7.696, 9.154], [8.251, 4.642, 5.954], [4.34, 4.98, 10.445], [8.104, 7.039, 11.879], [4.972, 5.969, 18.938], [6.03, 10.327, 8.358], [4.247, 4.987, 6.19], [6.202, 1.08, 12.319], [10.263, 1.562, 8.442], [2.406, 8.419, 9.964], [8.074, 7.434, 7.362], [4.642, 2.486, 5.936], [9.298, 1.867, 5.669], [9.106, 3.44, 5.232], [10.355, 0.3, 12.406], [2.879, 0.58, 5.843], [5.325, 1.109, 10.967], [1.559, 5.86, 11.45], [4.71, 0.629, 7.818], [7.489, 8.835, 5.248], [1.659, 8.667, 17.262], [4.408, 0.924, 6.228], [1.841, 6.961, 10.31], [2.44, 0.515, 11.506], [7.22, 0.104, 7.305], [4.359, 5.315, 12.042], [5.75, 8.758, 8.121], [9.016, 5.047, 7.343], [2.831, 7.26, 6.287], [1.915, 1.82, 10.725], [1.836, 9.649, 10.856], [1.318, 0.357, 6.224], [1.547, 7.996, 7.014], [1.61, 3.154, 9.854], [2.862, 5.85, 12.434], [1.425, 4.376, 10.864], [7.268, 7.373, 5.929], [4.265, 6.544, 6.611], [6.261, 8.873, 12.396], [5.257, 3.793, 6.622], [1.049, 0.831, 7.761], [6.538, 7.436, 11.7], [5.643, 7.14, 5.968], [7.098, 10.354, 5.693], [4.87, 2.543, 10.463], [4.013, 8.365, 10.13], [0.276, 7.023, 7.297], [9.685, 10.204, 11.032], [5.445, 6.465, 12.389], [0.236, 2.979, 9.043], [8.124, 0.929, 5.031], [9.497, 7.109, 11.041], [2.905, 4.73, 17.04], [0.443, 1.834, 24.538], [0.444, 7.089, 24.536], [5.696, 2.987, 24.96], [5.894, 3.047, 17.539], [2.662, 0.118, 17.514], [9.198, 8.238, 24.961], [9.195, 9.674, 23.432], [0.493, 0.167, 20.679], [7.913, 7.17, 20.156], [2.189, 8.236, 24.962], [7.443, 7.09, 24.541], [7.443, 0.584, 22.952], [3.943, 0.584, 22.95], [2.194, 4.423, 23.44], [5.694, 8.238, 24.969], [9.194, 5.796, 24.91], [6.968, 2.41, 19.914], [1.873, 1.747, 20.835], [2.251, 9.776, 21.311], [3.748, 0.475, 20.7], [0.242, 2.264, 17.494], [3.906, 3.17, 17.958], [2.737, 6.896, 19.528], [7.447, 3.311, 23.145], [3.944, 5.836, 22.954], [0.447, 5.827, 22.957], [9.15, 9.754, 21.263], [0.445, 3.301, 23.147], [3.943, 7.087, 24.541], [5.691, 0.546, 24.906], [2.193, 9.672, 23.431], [2.287, 2.16, 17.08], [0.444, 8.551, 23.138], [2.197, 5.794, 24.911], [5.695, 4.427, 23.435], [0.41, 3.536, 18.888], [0.533, 3.331, 20.824], [0.304, 8.6, 19.66], [5.693, 9.675, 23.437], [9.198, 4.425, 23.438], [7.658, 0.749, 20.849], [0.483, 6.525, 17.9], [0.822, 0.537, 18.548], [0.017, 7.737, 16.039], [5.682, 0.008, 21.132], [2.192, 2.983, 24.968], [7.77, 4.605, 18.864], [3.944, 3.31, 23.15], [1.279, 6.33, 15.192], [2.078, 4.597, 21.358], [8.725, 8.659, 19.189], [8.139, 10.212, 11.378], [9.193, 0.544, 24.905], [3.945, 8.558, 23.152], [0.443, 0.577, 22.953], [5.74, 4.759, 21.326], [4.901, 4.014, 12.868], [7.443, 5.837, 22.957], [0.214, 3.793, 16.104], [3.875, 5.406, 20.766], [9.194, 2.986, 24.965], [5.692, 5.796, 24.909], [7.516, 5.94, 16.629], [7.444, 1.84, 24.534], [7.588, 5.399, 20.789], [7.443, 8.558, 23.15], [2.192, 0.542, 24.903], [3.943, 1.836, 24.536], [7.867, 1.134, 15.561], [9.644, 1.745, 20.767], [9.266, 4.456, 21.308], [7.484, 6.494, 15.158], [3.886, 1.252, 18.784], [5.947, 3.999, 14.303], [4.315, 10.161, 16.237], [6.883, 10.302, 16.603], [2.193, 0.625, 13.117], [0.67, 0.222, 14.182], [1.762, 0.219, 15.598], [0.25, 9.012, 14.42], [7.782, 10.402, 14.028], [5.107, 4.668, 15.472], [7.929, 10.41, 19.123], [2.394, 3.802, 14.341], [9.2, 8.475, 17.279], [1.737, 4.652, 15.665], [6.282, 7.951, 15.184], [3.598, 9.368, 19.104], [6.259, 8.523, 18.365], [4.705, 7.744, 19.134], [1.401, 7.652, 18.676], [3.796, 3.736, 19.736], [7.345, 3.062, 18.406], [4.926, 7.6, 20.87], [7.276, 5.113, 14.034], [6.662, 2.49, 14.851], [4.319, 7.737, 17.11], [5.595, 8.937, 16.546], [8.585, 2.213, 17.364], [9.936, 1.25, 15.147], [4.002, 0.299, 11.313]]}, "structure_after_r2SCAN": {"cell_angstrom": [10.5, 10.5, 30.0], "elements": "O O O O O O Si O O O O Si O Si O O O O O O Si Si O O O Si O O Si Si O O Si O O O Si Si O O O Si O Si O Si O O O O O Si Si Si O O Si Si O Si O Si O Si O O O Si O O O Si O Hf Hf O O Hf O Hf Hf O O Hf O O Hf O O O O O Hf Hf Hf O O O O O O Hf O Hf O O O Hf O Hf O Hf Hf Hf O O Hf O O O O O O Hf O O O O O O O O Hf O O O Hf Hf O O Hf Hf O O V O V O O O W O O O O O O O W O O O W V O V O O O O W O O O", "tags": "011100101001001010101011100101000010110010110100011001110010010011011101122211221122222221111111222122221222111221111121211112221121122121222111111111111111111111111111111111", "positions_angstrom": [[5.513, 0.102, 5.344], [9.817, 0.581, 9.665], [0.098, 6.297, 11.967], [6.325, 7.21, 10.091], [1.048, 9.253, 6.108], [4.401, 6.578, 8.233], [4.343, 3.652, 9.464], [0.268, 1.223, 5.303], [6.197, 0.308, 9.855], [9.171, 1.807, 7.289], [7.974, 6.078, 5.175], [7.083, 10.181, 12.574], [6.774, 4.021, 6.154], [9.333, 6.546, 7.917], [8.817, 6.81, 15.111], [2.059, 8.61, 8.422], [9.961, 8.604, 10.759], [5.366, 3.629, 8.235], [9.367, 6.45, 9.533], [2.837, 3.448, 8.795], [5.117, 7.69, 9.153], [8.251, 4.642, 5.954], [4.349, 4.935, 10.475], [8.114, 6.978, 11.88], [4.932, 6.005, 18.973], [6.03, 10.327, 8.358], [4.247, 4.987, 6.19], [6.163, 1.008, 12.332], [10.263, 1.562, 8.442], [2.415, 8.402, 9.959], [8.074, 7.434, 7.362], [4.642, 2.486, 5.936], [9.298, 1.867, 5.669], [9.106, 3.44, 5.232], [10.342, 0.245, 12.368], [2.879, 0.58, 5.843], [5.304, 1.073, 10.971], [1.575, 5.853, 11.452], [4.71, 0.629, 7.818], [7.489, 8.835, 5.248], [1.55, 8.542, 17.274], [4.408, 0.924, 6.228], [1.86, 6.94, 10.3], [2.409, 0.486, 11.51], [7.22, 0.104, 7.305], [4.351, 5.258, 12.072], [5.75, 8.758, 8.121], [9.016, 5.047, 7.343], [2.831, 7.26, 6.287], [1.899, 1.804, 10.733], [1.82, 9.618, 10.85], [1.318, 0.357, 6.224], [1.547, 7.996, 7.014], [1.615, 3.143, 9.863], [2.874, 5.855, 12.443], [1.444, 4.364, 10.877], [7.268, 7.373, 5.929], [4.265, 6.544, 6.611], [6.241, 8.804, 12.344], [5.257, 3.793, 6.622], [1.049, 0.831, 7.761], [6.547, 7.358, 11.688], [5.643, 7.14, 5.968], [7.098, 10.354, 5.693], [4.881, 2.515, 10.462], [4.022, 8.354, 10.134], [0.276, 7.023, 7.297], [9.651, 10.177, 11.0], [5.505, 6.344, 12.393], [0.237, 2.972, 9.054], [8.124, 0.929, 5.031], [9.5, 7.079, 11.032], [2.617, 4.66, 17.057], [0.343, 1.717, 24.496], [0.343, 6.972, 24.495], [5.596, 2.87, 24.918], [5.868, 2.751, 17.652], [2.516, 0.013, 17.503], [9.097, 8.122, 24.919], [9.094, 9.557, 23.391], [0.398, 0.068, 20.666], [7.806, 7.056, 20.116], [2.088, 8.12, 24.921], [7.343, 6.973, 24.5], [7.343, 0.468, 22.91], [3.842, 0.468, 22.908], [2.093, 4.306, 23.398], [5.594, 8.121, 24.927], [9.094, 5.679, 24.868], [7.068, 2.51, 20.047], [1.788, 1.661, 20.799], [2.149, 9.686, 21.278], [3.616, 0.44, 20.65], [0.149, 2.214, 17.484], [3.8, 3.05, 17.747], [2.654, 6.829, 19.544], [7.347, 3.194, 23.103], [3.843, 5.719, 22.913], [0.346, 5.71, 22.915], [9.029, 9.654, 21.211], [0.345, 3.185, 23.106], [3.843, 6.97, 24.499], [5.59, 0.43, 24.865], [2.092, 9.555, 23.39], [2.136, 2.025, 16.953], [0.343, 8.434, 23.096], [2.096, 5.677, 24.869], [5.595, 4.31, 23.394], [0.312, 3.465, 18.876], [0.416, 3.238, 20.811], [0.184, 8.509, 19.647], [5.593, 9.558, 23.395], [9.097, 4.308, 23.397], [7.552, 0.713, 20.836], [0.327, 6.45, 17.9], [0.713, 0.454, 18.524], [-0.128, 7.727, 16.043], [5.572, 0.057, 21.039], [2.091, 2.867, 24.926], [7.673, 4.562, 18.68], [3.844, 3.193, 23.109], [1.108, 6.331, 15.172], [2.008, 4.452, 21.307], [8.579, 8.612, 19.207], [8.108, 10.192, 11.357], [9.092, 0.427, 24.863], [3.844, 8.441, 23.11], [0.343, 0.461, 22.911], [5.623, 4.659, 21.272], [4.747, 3.941, 12.966], [7.342, 5.72, 22.915], [-0.006, 3.766, 16.114], [3.765, 5.262, 20.683], [9.094, 2.869, 24.923], [5.591, 5.679, 24.868], [6.99, 6.407, 16.96], [7.344, 1.724, 24.492], [7.477, 5.253, 20.687], [7.342, 8.442, 23.108], [2.092, 0.425, 24.862], [3.842, 1.72, 24.494], [7.871, 1.017, 15.553], [9.578, 1.648, 20.767], [9.159, 4.362, 21.252], [7.168, 6.586, 15.409], [3.722, 1.2, 18.713], [5.633, 3.692, 14.481], [4.256, 10.188, 16.26], [6.852, 10.244, 16.581], [2.158, 0.555, 13.119], [0.615, 0.116, 14.157], [1.723, -0.032, 15.543], [0.03, 8.934, 14.372], [7.777, 10.302, 14.005], [4.574, 3.723, 15.714], [7.815, 10.394, 19.112], [2.127, 3.784, 14.298], [9.127, 8.545, 17.291], [1.501, 4.636, 15.645], [6.119, 8.053, 15.063], [3.414, 9.326, 19.089], [6.109, 8.601, 18.412], [4.597, 7.753, 19.184], [1.276, 7.542, 18.687], [3.723, 3.721, 19.509], [7.332, 2.95, 18.428], [4.926, 7.712, 20.889], [6.664, 5.081, 14.599], [6.684, 2.348, 14.724], [4.248, 7.723, 17.085], [5.488, 8.944, 16.562], [8.535, 2.086, 17.337], [9.94, 1.167, 15.138], [3.97, 0.282, 11.299]]}, "notes_on_the_results": {"note": "This is one small cell. Its step scatters from cell to cell by 0.6 to 1.2 V, depending on the layer, so only the mean of many is a prediction. A state's shares are as the DFT code divides it among the atoms, and another division would give other shares. In 26 of the 107 cells in the mean, cutting 3 bonds or fewer would part the two films. The other 81 have a mean shift of −0.27 ± 0.08 V."}, "run_times": ["melt and quench of 2 cells with the learned potential PET-MAD, 64 runs (174 atoms): 2,150 to 5,982 s each on 4 vCPUs (AMD EPYC, Intel Xeon).", "r²SCAN relaxation, 128 runs (174 atoms): 134 to 1,128 s each on 16 vCPUs (AMD EPYC, Intel Xeon).", "HSE06 single point (174 atoms): 727 s on 16 vCPUs (AMD EPYC)."]}